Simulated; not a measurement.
{"step": "WO2Cl2* + AlH2* → AlH2Cl* + WO2Cl*", "face": "W(110)", "about": "Part of a network of reactions for the thermal atomic layer deposition of W on itself. The slab was cut from the crystal at rev-vdW-DF2's lattice (a = 3.172 Å), and is 6.7 Å thick, with its lowest 50% of atoms held. In rev-vdW-DF2's tests of this slab with Cl, CO and an adatom, a finer k-mesh than the energies' moved an energy of adsorption by up to 0.04 eV (2.1%), a wider cell (where the site was the same) by 0.010 eV (0.5%), and more held layers by 0.02 eV (0.8%), where the percentages are of those energies' mean size.", "method": "Plane-wave PAW DFT in our DFT code. rev-vdW-DF2 made the structures and vibrations, from starts that learned potentials proposed, and r²SCAN+rVV10, optB88-vdW and RPBE are single points on those structures. optB88-vdW is close kin to rev-vdW-DF2, so their agreement shows little, and RPBE has no dispersion, so it binds large fragments too weakly. A star marks what is adsorbed. Each fragment is alone in its cell on a clean face, where a film that grows is crowded and rough. Energies are electronic, with no zero-point energy unless they say so. The slab is W64, with its lowest 32 atoms held, in a cell of 1.14 nm² by 25 Å, with a dipole correction. Its k-mesh is 3×3 for structures and 3×3 for energies, which are extrapolated from a Gaussian smearing of 0.2 eV. Each energy had a search for lower electronic states. rev-vdW-DF2's also tested for a magnet, and the other methods have spin only where it found one. Wavenumbers are with the slab held still, so by the reduced mass the stretch of a bond to one of its atoms is too low, by up to about half where that atom is much the lighter. Reactants and products are each at their lowest found, and apart, from runs that aren't among those timed here. For a metal complex that any cycle doses, a whole silane, H2, O2, O3 and N2O, that is only among the forms in which it lands from the gas. Atoms count as bonded within 1.22 times the sum of their covalent radii plus 0.1 Å, and hollows of different stacking aren't told apart.", "search": "The learned potential PET-MAD began 36 scans and 80 guesses with the bonds half made, and refined the lowest, which it also tried at 24 other places. Another learned potential climbed from 32 copies of the lowest tops. DFT tried 4 of the lowest paths, and a lower one may exist. Moves between sites and conformers are taken to be faster than the step. One calculator jumped between all these structures, which is the likely cause of any warning on its trajectory's energy.", "known_errors": ["Against 15 barriers of small molecules on Ru, Rh, Ir and NiAl, derived from measurements (three are those of functionals that match molecular beams, one of them RPBE), the mean absolute error was 0.41 eV (46% of the mean size) in rev-vdW-DF2, 0.50 (55%) in r²SCAN+rVV10, 0.35 (39%) in optB88-vdW and 0.16 (18%) in RPBE. On average rev-vdW-DF2 put the 7 from the gas 0.56 eV (77%) too low, the 5 splittings on the surface 0.29 eV (31%) too low and the 3 recombinations 0.28 eV (22%) too high. In rev-vdW-DF2, 29 differences between them of over 0.2 eV (0.87 on average) were 58% off, and 86% had the right sign. So rev-vdW-DF2 missed our pass mark (0.2 eV and 25%, with differences under 50% off and 85% right in sign). RPBE met it. Trends between faces are barely tested. No measured case had a halogen, a precursor or a large ligand, or was on Mo or a silicide.", "In all 26 whole reactions that were checked against tabulated enthalpies (of metal halides, carbonyls and RuO₄), all four methods put the way from the gaseous precursor to the film too far uphill, by a mean 1.6 to 1.9 eV a molecule (47% to 57% of the mean size). Their spread doesn't show this error, and how it's shared among the steps is unknown.", "A random 162 steps were searched again on PET-MAD alone, about three times as hard and from another seed. In rev-vdW-DF2 its top was over 0.1 eV lower (about 14% of a typical barrier) in 24, and that much higher in 11. Only 10 of the lower ones were converged saddles that lead to the products, and those were at most 0.5 eV lower.", "As a test of the program alone, VASP made r²SCAN+rVV10 single points on the same structures for 1099 steps of smaller fragments without spin. Its barriers differed from our DFT code's by a mean 0.004 eV (0.6% of their mean size), and by at most 0.03."], "outcome": "The top is a saddle that was converged on DFT's forces, with a negative curvature along its mode. DFT relaxations from its two sides gave the structures before and after it. Those could stop at 0.05 eV/Å, so either may be a shelf and no true minimum. The W–Cl distance is already 3.20 Å in the minimum before this saddle, which is past what counts as a bond. ", "top_above_the_reactants_eV": {"rev-vdW-DF2": 0.11, "r²SCAN+rVV10": 0.16, "optB88-vdW": 0.16, "RPBE": 0.0, "range": "0.16 eV, 149% of their mean size (0.05 eV without RPBE)"}, "reaction_energy_eV": {"rev-vdW-DF2": -0.69, "r²SCAN+rVV10": -0.81, "optB88-vdW": -0.67, "RPBE": -1.11, "range": "0.44 eV, 54% of their mean size (0.14 eV without RPBE)", "signs": "agree"}, "rates": {"about": "By transition-state theory, at kT/h over the highest in free energy of the top and the two sides, with no tunnelling, diffusion or count of equivalent paths. Where two fragments meet, a constant is per site, and is to be multiplied by both coverages. The adsorbate's atoms vibrate harmonically on a rigid slab, with imaginary modes and those under 50 cm⁻¹ raised to that, which understates the entropy of what is loosely bound.", "°C": [200, 300, 400], "forward": {"rev-vdW-DF2_zero_point_change_to_the_top_eV": 0.01, "rev-vdW-DF2_prefactor_over_the_top_at_300_°C_per_s": "1.2e+12", "log10_rate_constant_per_s": {"rev-vdW-DF2": [10.9, 11.0, 11.2], "r²SCAN+rVV10": [10.3, 10.6, 10.8], "optB88-vdW": [10.3, 10.5, 10.7], "RPBE": [12.0, 12.0, 12.0], "range": [1.7, 1.5, 1.3], "range_without_RPBE": [0.6, 0.5, 0.5]}}, "backward": {"rev-vdW-DF2_zero_point_change_to_the_top_eV": 0.01, "rev-vdW-DF2_prefactor_over_the_top_at_300_°C_per_s": "6.0e+11", "log10_rate_constant_per_s": {"rev-vdW-DF2": [3.2, 4.7, 5.7], "r²SCAN+rVV10": [1.4, 3.2, 4.4], "optB88-vdW": [2.8, 4.4, 5.5], "RPBE": [-0.1, 1.9, 3.4], "range": [3.3, 2.8, 2.3], "range_without_RPBE": [1.8, 1.5, 1.3]}}}, "in_rev-vdW-DF2": {"apart": {"WO2Cl2*": "W to 3 W; Cl to 1 W; Cl to 2 W; O to 1 W (×2)", "AlH2*": "Al to 4 W; H to 1 W", "AlH2Cl*": "Al to 3 W; H to 1 W (×2)", "WO2Cl*": "W to 4 W; O to 1 W; O to 3 W"}, "along_the_path": {"before": {"eV_against_the_top_on_the_structures_mesh": -0.11, "parting_W1–Cl3_Å": 3.2, "forming_Cl3–Al6_Å": 3.31, "bonded": "W to 4 W; Cl to 3 W; O to 1 W (×2); Al to 4 W; H to 1 W (×2)"}, "top": {"eV_against_the_top_on_the_structures_mesh": 0.0, "parting_W1–Cl3_Å": 3.82, "forming_Cl3–Al6_Å": 2.48, "bonded": "W to 4 W; Cl to 2 W; O to 1 W (×2); Al to 3 W; H to 1 W (×2)"}, "after": {"eV_against_the_top_on_the_structures_mesh": -0.75, "parting_W1–Cl3_Å": 6.01, "forming_Cl3–Al6_Å": 2.1, "bonded": "W to 3 W; O to 1 W (×2); Al to 3 W; H to 1 W (×2)"}}, "at_the_top": {"bonds_to_the_slab_Å": {"W1–W(s)": [2.64, 2.82, 2.88, 3.41], "Cl3–W(s)": [2.59, 2.76], "O4–W(s)": [2.01], "O5–W(s)": [2.05], "Al6–W(s)": [2.58, 2.67, 2.67], "H7–W(s)": [1.89], "H8–W(s)": [1.87]}, "own_bonds_Å": {"W1–Cl2": 2.28, "W1–O4": 1.85, "W1–O5": 1.82, "Cl3–Al6": 2.48, "Al6–H7": 1.77, "Al6–H8": 1.8}, "bader_charge_e": -1.38, "bader_charges_e": {"W1": 1.51, "Cl2": -0.54, "Cl3": -0.69, "O4": -1.0, "O5": -1.0, "Al6": 1.5, "H7": -0.59, "H8": -0.57}, "work_function_eV": {"clean": 5.02, "with_it": 4.82}, "d_band_centre_of_the_bonded_atoms_when_clean_eV": 0.0, "largest_move_of_a_slab_atom_Å": 0.19, "wavenumbers_cm-1": "72i 53 67 85 100 124 158 165 173 176 236 272 292 358 373 402 463 631 681 727 1035 1100 1288 1375", "structure_Å": "W1 0.00 0.00 2.24; Cl2 -0.29 1.57 3.87; Cl3 2.66 2.74 2.31; O4 -1.38 -1.22 2.12; O5 1.46 -1.09 2.21; Al6 3.76 4.95 1.98; H7 5.23 3.96 1.90; H8 4.64 6.50 1.85; W(s) -2.19 1.37 0.01; W(s) -1.33 -1.29 0.11; W(s) 0.52 1.31 0.01; W(s) 1.56 -1.27 0.17; W(s) 3.35 1.34 0.03; W(s) 2.31 3.87 0.00; W(s) 5.23 3.89 0.01; W(s) 4.23 6.55 0.03"}}, "doubts": ["Some of these results are doubtful; see the notes after them."], "notes_on_the_results": {"doubts": ["WO2Cl2* has a pose 0.30 eV lower in rev-vdW-DF2 that counts as broken, though its W–Cl distance is only 3.27 Å, so its energy depends on where a bond is taken to end."]}, "run_times": ["a search for a fragment's poses with the learned potential PET-MAD (69 atoms): 701 s on 16 vCPUs (Intel Xeon).", "a search for a step's saddles with the learned potential PET-MAD (72 atoms): 2,690 s on 16 vCPUs (AMD EPYC).", "rev-vdW-DF2 search for a saddle and its ends in our DFT code, with the learned potential PET-MAD choosing the steps, 5 runs (72 atoms): 2,685 to 4,982 s each on 16 vCPUs (Intel Xeon).", "rev-vdW-DF2 relaxation of a slab in our DFT code (64 atoms): 78 s on 16 vCPUs (Intel Xeon).", "rev-vdW-DF2 single point on a slab in our DFT code, with a search for lower electronic states, 3 runs (64 to 72 atoms): 122 to 405 s each on 16 vCPUs (AMD EPYC, Intel Xeon).", "r²SCAN+rVV10 single point on a slab in our DFT code, with a search for lower electronic states, 2 runs (64 to 72 atoms): 151 to 188 s each on 16 vCPUs (AMD EPYC).", "optB88-vdW single point on a slab in our DFT code, with a search for lower electronic states, 2 runs (64 to 72 atoms): 45 s each on 16 vCPUs (AMD EPYC).", "RPBE single point on a slab in our DFT code, with a search for lower electronic states, 2 runs (64 to 72 atoms): 29 to 54 s each on 16 vCPUs (AMD EPYC).", "searches for saddles and their ends with a learned potential, and not DFT (72 atoms): 16 s on one shared H100.", "rev-vdW-DF2 force constants of an adsorbate by finite differences in our DFT code, 2 runs (72 atoms): 860 to 1,415 s each on 16 vCPUs (AMD EPYC, Intel Xeon)."]}